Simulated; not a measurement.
{"formula": "Sc6CoRh5", "space_group": "Cmmm", "property": "orbital make-up of the electronic states", "method": {"name": "r²SCAN, with Löwdin's projections of the states", "program": "our DFT code", "known_error": "In our tests on 61 crystals, our DFT code and VASP agreed within 0.05 eV on a centre and 1 point on a share nine times in ten, but another choice of orbitals often changes a share by 10 to 60% of itself, and typically moves a centre by 0.1 eV, or by 0.3 for an early metal's d and 0.7 for a metal's p."}, "notes": ["Our DFT code projects the states on free atoms' orbitals, made orthogonal by Löwdin's method, and our own script averages over energy, so counts and shares are approximate.", "A shell's centre is the mean energy of the middle 80% of its filled states, over all its element's atoms, and its marks are the means around their 10% and 90% points. Its count includes its share of the bonds, so a formally empty shell has one too.", "Energies are from the Fermi level, and states are counted down to −12 eV, or −17 for Sc 3d. A shell may have gaps between its marks, so its centre is a mean and needn't be a level. Weight in a distant band can pull a mark far out, and the centre too.", "Densities of states are of both spins, and are converged to about 5%, except beside narrow peaks and in dips. Those at the Fermi level are averaged over about 0.1 eV, so beside a steep edge they take in its tail.", "The rest of the states lies in shells that aren't named, such as most elements' outer s, or in no orbital, as between the atoms. Most metals' empty p shells aren't projected on, so their neighbours' counts and shares take in part of that weight.", "The d shell of Sc is wide enough to take in part of the neighbours' states, so its weight in the filled states and at the Fermi level can be too high.", "The remaining notes are on the crystal's structure and ground state.", "r²SCAN puts the magnetic metals Cr, Fe and Co too low in energy beside many of their compounds, so one that has been made can seem unstable, most of all where that element is among its competing phases.", "r²SCAN can give a metal moments that are too large, or that the real one lacks, and can choose the wrong order."], "values": {"filled_shells": {"Sc 3d": {"electrons_per_atom": 1.8, "centre_eV": -2.48, "lower_mark_eV": -4.1, "upper_mark_eV": -0.6}, "Co 3d": {"electrons_per_atom": 7.9, "centre_eV": -1.89, "lower_mark_eV": -3.2, "upper_mark_eV": -1.0}, "Rh 4d": {"electrons_per_atom": 8.4, "centre_eV": -2.88, "lower_mark_eV": -4.0, "upper_mark_eV": -1.7}}, "states_at_the_fermi_level_per_eV_per_atom": 0.26, "mean_states_per_eV_per_atom_in_ranges_from_the_fermi_level": {"−1.5 to 0 eV": 0.59, "−0.3 to 0 eV": 0.25, "0 to 0.3 eV": 0.29, "0 to 1.5 eV": 0.68}, "shares_at_the_fermi_level_percent": {"Sc 3d": 40, "Rh 4d": 26, "Co 3d": 4, "the rest": 30}, "states_at_the_fermi_level_per_eV_per_atom_of_its_element": {"Sc 3d": 0.21, "Co 3d": 0.14, "Rh 4d": 0.16}}, "structure": {"cell": {"a": 4.525, "b": 13.575, "c": 6.41}, "sites": [["Sc", "4k", 0, 0, 0.2465], ["Sc", "8n", 0, 0.3347, 0.248], ["Co", "2b", 0.5, 0, 0], ["Rh", "2c", 0.5, 0, 0.5], ["Rh", "4i", 0, 0.1663, 0], ["Rh", "4j", 0, 0.1672, 0.5]], "relaxed_in": "r²SCAN", "starting_structure": "a calculated one from the Alexandria database"}, "ground_state": {"method": "r²SCAN", "program": "our DFT code", "energy_above_hull_meV_per_atom": 3, "magnetic_order": "ferromagnetic"}, "notes_on_the_results": {"notes": ["Within 1.5 eV of the Fermi level the density of states, per eV and atom and averaged over about 0.1 eV, is highest (1.21) at −1.25 eV. Within 1.5 eV of the Fermi level it is lowest (0.25) at −0.10 eV."]}, "run_times": {"this_property": ["Our DFT code, r²SCAN single point with density of states (12 atoms, 384 k-points, 2,250-point k-mesh for the density of states, spin-polarised): 1.8 min on 16 vCPUs (AMD EPYC)."]}}